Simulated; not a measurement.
{"material": "amorphous Hf₂Nb₂O₉ on 4H-SiC", "family": "amorphous insulators on GaN and silicon carbide", "design": {"channel": "4H-SiC", "host": "Hf", "guest": "Nb", "share": 0.5, "nitrogen": 0}, "what": "one cell of amorphous Hf₂Nb₂O₉", "formula": "Hf16Nb16O72", "method": "Quenched from the melt with the learned potential PET-MAD, which also gave the vibrations, and relaxed with its cell in r²SCAN (our DFT code). The gap with vibrations is from one snapshot, so its difference from the gap at rest is noisy. A gap is at Γ. It passes over one filled level for every 20 anions, and up to as many empty ones that are spread over fewer than ten atoms. Our DFT code is version 0.2.0, and VASP is version 6.6.1, in our patched build r10. PET-MAD gives forces in two ways, as the gradient of its energy and by a quicker direct prediction, which needn't agree with it. This cell was quenched with the gradient, and the glasses in the method's own check against measurements with the direct forces. The optical permittivity is from r²SCAN in VASP.", "check_against_measurements": {"summary": "Barriers for holes were compared with 18 photoemission values from three groups, mostly of simple oxides on GaN. A change of insulator within one group's values was 0.63 eV off, against 1.03 eV for predicting no change, but among the metal oxides alone it was hardly better than predicting no change. Barriers for electrons failed the same check (1.6 eV off, no better than no change), and oxynitrides, the interface's own dipole and the other properties are unchecked.", "properties": {"barrier for holes": {"bar": "missed, with an error in a change of 0.63 eV, where 0.5 was allowed and predicting no change gives 1.03", "least_change_taken_as_resolved": "0.65 eV"}}, "failed": {"barrier for electrons": "an error in a change of 1.63 eV, against a bar of 0.50 and 1.60 for predicting no change"}}, "known_limit": "Against 12 measured cases on GaN and SiC, ten of this method's conduction edges were within about 0.8 eV, as often high as low. MgO's was about 3 eV too low, and that of an oxide of Al and Ti 1.5 eV too high. So a change in the barrier for electrons between insulators was no better than predicting none.", "caveats": ["By our own rule, a cell is partly crystallised if its cations' strongest Bragg peak is over half a perfect crystal's. Glassy ones have 0.15 to 0.4 of it, and some lie between.", "The hybrid's gaps of these glasses can miss those of real films by about 2 eV either way. Silica's is 9.9 eV against a measured 8.9 (Afanas'ev and Stesmans, 2000), and MgO's barriers on GaN are 2.3 eV for holes and 0.1 for electrons, against a measured 1.2 and 2.8 (Supardan and colleagues, 2019)."], "quench_ps": 13.8, "partly_crystallised": false, "density_g_cm3": 6.019, "optical_permittivity_zz": 4.186, "gap_ev": {"r2scan": 3.732, "hse06": 4.788, "dielectric_dependent_pbe0": 5.451, "dielectric_dependent_pbe0_with_vibrations": 5.223}, "cations": {"Hf": {"anions_around": 5.938, "median_bond_angstrom": 2.091}, "Nb": {"anions_around": 5.562, "median_bond_angstrom": 1.977}}, "largest_force_left_ev_angstrom": 0.025, "structure_from_learned_potential": {"lattice_angstrom": [[11.521, 0.0, 0.0], [0.0, 11.521, 0.0], [0.0, 0.0, 11.521]], "sites_fractional": [["O", 0.897, 0.3708, 0.4645], ["O", 0.2485, 0.9665, 0.3192], ["Nb", 0.4739, 0.751, 0.5672], ["O", 0.1973, 0.5287, 0.4836], ["Hf", 0.0443, 0.1762, 0.4967], ["O", 0.4772, 0.0545, 0.091], ["O", 0.8316, 0.6828, 0.6757], ["O", 0.4234, 0.7873, 0.7138], ["O", 0.2453, 0.83, 0.8764], ["O", 0.6859, 0.7792, 0.306], ["O", 0.2979, 0.3945, 0.3212], ["O", 0.4996, 0.0243, 0.7109], ["Nb", 0.361, 0.4227, 0.1626], ["O", 0.3006, 0.81, 0.1068], ["O", 0.0092, 0.8116, 0.6506], ["Nb", 0.9768, 0.7057, 0.7667], ["Hf", 0.37, 0.2582, 0.4113], ["O", 0.9224, 0.1715, 0.654], ["Nb", 0.5431, 0.1446, 0.6276], ["O", 0.5311, 0.6487, 0.416], ["Nb", 0.0585, 0.5077, 0.0904], ["O", 0.8734, 0.1394, 0.4505], ["Hf", 0.7806, 0.6168, 0.0149], ["Hf", 0.7967, 0.2718, 0.5688], ["O", 0.5022, 0.8955, 0.8925], ["Nb", 0.649, 0.5993, 0.2998], ["O", 0.7619, 0.4323, 0.6672], ["O", 0.322, 0.2865, 0.0833], ["O", 0.4038, 0.5924, 0.5832], ["O", 0.2285, 0.1753, 0.4638], ["O", 0.4779, 0.5072, 0.2597], ["O", 0.0454, 0.4836, 0.2798], ["O", 0.0973, 0.6023, 0.9669], ["Hf", 0.8692, 0.4347, 0.3106], ["O", 0.0637, 0.5759, 0.7094], ["O", 0.4715, 0.2416, 0.277], ["Nb", 0.1492, 0.4661, 0.624], ["Hf", 0.8721, 0.1042, 0.2765], ["O", 0.9854, 0.9541, 0.3178], ["O", 0.5966, 0.8637, 0.5422], ["O", 0.092, 0.6809, 0.1754], ["Hf", 0.1562, 0.7714, 0.0186], ["Hf", 0.3853, 0.5404, 0.4087], ["O", 0.6634, 0.7015, 0.8874], ["Hf", 0.9084, 0.932, 0.0239], ["O", 0.8645, 0.5962, 0.8549], ["O", 0.812, 0.7845, 0.034], ["Hf", 0.4379, 0.4401, 0.6735], ["O", 0.8946, 0.5295, 0.1182], ["O", 0.7765, 0.9309, 0.7054], ["O", 0.2772, 0.973, 0.6673], ["O", 0.3622, 0.838, 0.4925], ["Nb", 0.6428, 0.8529, 0.9485], ["Nb", 0.5847, 0.3767, 0.9839], ["O", 0.7101, 0.4698, 0.9253], ["O", 0.6318, 0.6706, 0.6455], ["O", 0.091, 0.3246, 0.5886], ["O", 0.8045, 0.9721, 0.1656], ["O", 0.6565, 0.605, 0.1399], ["Nb", 0.6519, 0.9181, 0.2448], ["O", 0.8239, 0.2718, 0.2474], ["O", 0.5577, 0.4933, 0.7777], ["O", 0.0658, 0.7285, 0.4221], ["Nb", 0.3844, 0.1495, 0.0069], ["Hf", 0.6425, 0.2564, 0.2972], ["O", 0.4637, 0.2664, 0.6893], ["O", 0.2584, 0.0678, 0.1175], ["O", 0.0699, 0.9022, 0.0953], ["O", 0.8065, 0.5957, 0.3432], ["O", 0.7474, 0.9779, 0.9226], ["Nb", 0.717, 0.5581, 0.7536], ["O", 0.0512, 0.1677, 0.3172], ["Hf", 0.8339, 0.0887, 0.7828], ["Hf", 0.3693, 0.9415, 0.1856], ["O", 0.2735, 0.4378, 0.7211], ["Hf", 0.1147, 0.0337, 0.2178], ["O", 0.6978, 0.1717, 0.6934], ["Hf", 0.2859, 0.0012, 0.4974], ["O", 0.4998, 0.9366, 0.2999], ["O", 0.1151, 0.2184, 0.8754], ["O", 0.0022, 0.7986, 0.8998], ["Nb", 0.9958, 0.2077, 0.9647], ["O", 0.2323, 0.5062, 0.1288], ["O", 0.6906, 0.0844, 0.3042], ["Nb", 0.3542, 0.9181, 0.7976], ["O", 0.8548, 0.233, 0.8865], ["O", 0.8293, 0.8445, 0.48], ["O", 0.979, 0.1059, 0.1116], ["O", 0.6452, 0.2408, 0.4831], ["O", 0.3302, 0.0657, 0.8833], ["O", 0.5004, 0.2462, 0.9266], ["O", 0.9622, 0.0388, 0.8932], ["Hf", 0.9969, 0.8741, 0.4758], ["O", 0.4633, 0.4687, 0.0308], ["O", 0.6825, 0.4286, 0.3276], ["Nb", 0.738, 0.8131, 0.6076], ["O", 0.0368, 0.3546, 0.0503], ["O", 0.2876, 0.6557, 0.3204], ["O", 0.0987, 0.0095, 0.5223], ["O", 0.4362, 0.1059, 0.4944], ["O", 0.6319, 0.3135, 0.1181], ["O", 0.4352, 0.3899, 0.5014], ["Nb", 0.1321, 0.6246, 0.3219], ["O", 0.5901, 0.8567, 0.1035]]}, "structure_after_r2scan": {"lattice_angstrom": [[11.52, -0.675, 0.149], [-0.675, 11.442, 0.101], [0.149, 0.101, 11.542]], "sites_fractional": [["O", 0.8709, 0.4283, 0.4568], ["O", 0.2818, 0.0462, 0.3374], ["Nb", 0.4788, 0.7257, 0.5847], ["O", 0.1949, 0.4774, 0.5055], ["Hf", 0.036, 0.1217, 0.5061], ["O", 0.4529, 0.1118, 0.041], ["O", 0.848, 0.6845, 0.6901], ["O", 0.4305, 0.7746, 0.7238], ["O", 0.2887, 0.8225, 0.9047], ["O", 0.6542, 0.7893, 0.3143], ["O", 0.2987, 0.3717, 0.3127], ["O", 0.5128, 0.0152, 0.697], ["Nb", 0.3472, 0.4511, 0.1627], ["O", 0.2703, 0.8983, 0.1436], ["O", 0.068, 0.764, 0.6594], ["Nb", 0.0038, 0.677, 0.7892], ["Hf", 0.3452, 0.2289, 0.4074], ["O", 0.9559, 0.0484, 0.6479], ["Nb", 0.5709, 0.1469, 0.6117], ["O", 0.5227, 0.6269, 0.4381], ["Nb", 0.0484, 0.5263, 0.0742], ["O", 0.8813, 0.1744, 0.4412], ["Hf", 0.7693, 0.6321, 0.0177], ["Hf", 0.8152, 0.2938, 0.5539], ["O", 0.5256, 0.9113, 0.8875], ["Nb", 0.6306, 0.6132, 0.3033], ["O", 0.7597, 0.4295, 0.6808], ["O", 0.3742, 0.3189, 0.0869], ["O", 0.3982, 0.5615, 0.6092], ["O", 0.1962, 0.2018, 0.4959], ["O", 0.4607, 0.5289, 0.2639], ["O", 0.0321, 0.5066, 0.261], ["O", 0.0957, 0.6189, 0.9422], ["Hf", 0.851, 0.4738, 0.2995], ["O", 0.0594, 0.5317, 0.7223], ["O", 0.4658, 0.201, 0.2754], ["Nb", 0.1179, 0.4153, 0.6344], ["Hf", 0.8695, 0.1413, 0.2673], ["O", 0.1074, 0.8256, 0.3335], ["O", 0.6154, 0.8432, 0.5528], ["O", 0.1079, 0.6921, 0.1481], ["Hf", 0.1559, 0.8053, 0.016], ["Hf", 0.3662, 0.5128, 0.4299], ["O", 0.6653, 0.707, 0.8835], ["Hf", 0.901, 0.9663, 0.0419], ["O", 0.8649, 0.5911, 0.8675], ["O", 0.8184, 0.8064, 0.0163], ["Hf", 0.4151, 0.3988, 0.6927], ["O", 0.8863, 0.5558, 0.1141], ["O", 0.7544, 0.904, 0.7534], ["O", 0.286, 0.9394, 0.6717], ["O", 0.3737, 0.8088, 0.4985], ["Nb", 0.6643, 0.8657, 0.9225], ["Nb", 0.5259, 0.4097, 0.9643], ["O", 0.6861, 0.486, 0.9316], ["O", 0.6399, 0.6539, 0.6506], ["O", 0.001, 0.2895, 0.5974], ["O", 0.8273, 0.9683, 0.2071], ["O", 0.6487, 0.6285, 0.1423], ["Nb", 0.6497, 0.9264, 0.235], ["O", 0.8211, 0.3045, 0.2369], ["O", 0.5428, 0.4826, 0.7887], ["O", 0.0333, 0.6454, 0.451], ["Nb", 0.3218, 0.1768, 0.9771], ["Hf", 0.6317, 0.2737, 0.2399], ["O", 0.515, 0.2648, 0.6848], ["O", 0.2384, 0.1147, 0.1214], ["O", 0.0539, 0.9201, 0.0954], ["O", 0.7873, 0.6241, 0.3428], ["O", 0.7664, 0.0156, 0.9368], ["Nb", 0.7176, 0.55, 0.7632], ["O", 0.0276, 0.0775, 0.3234], ["Hf", 0.8542, 0.0798, 0.7764], ["Hf", 0.3928, 0.0373, 0.1877], ["O", 0.2406, 0.3679, 0.7163], ["Hf", 0.1383, 0.9822, 0.2378], ["O", 0.736, 0.1585, 0.6768], ["Hf", 0.3061, 0.9609, 0.5041], ["O", 0.4987, 0.9527, 0.2816], ["O", 0.1717, 0.2374, 0.9306], ["O", 0.032, 0.8058, 0.8866], ["Nb", 0.0132, 0.2215, 0.9546], ["O", 0.2083, 0.4957, 0.1121], ["O", 0.689, 0.1076, 0.2594], ["Nb", 0.3789, 0.9223, 0.7984], ["O", 0.9176, 0.2457, 0.8317], ["O", 0.8598, 0.848, 0.5085], ["O", 0.947, 0.1471, 0.0999], ["O", 0.6602, 0.2365, 0.4815], ["O", 0.3177, 0.0621, 0.8657], ["O", 0.4109, 0.3109, 0.8753], ["O", 0.9858, 0.055, 0.9014], ["Hf", 0.0219, 0.8095, 0.5045], ["O", 0.4542, 0.5264, 0.0301], ["O", 0.6612, 0.4375, 0.3019], ["Nb", 0.7487, 0.8011, 0.6268], ["O", 0.005, 0.3767, 0.0227], ["O", 0.2716, 0.6256, 0.3349], ["O", 0.1262, 0.964, 0.5071], ["O", 0.4262, 0.1064, 0.5096], ["O", 0.6024, 0.3263, 0.0801], ["O", 0.4116, 0.3612, 0.511], ["Nb", 0.1215, 0.6513, 0.3138], ["O", 0.6177, 0.8806, 0.0872]]}, "run_times": ["r²SCAN and HSE06 on the channel's crystal in our DFT code (8 atoms): 8 s on 16 vCPUs (Intel Xeon).", "melt and quench of the insulator on the channel with PET-MAD, 10 runs (271 atoms): 576 to 1,947 s each on 16 vCPUs (AMD EPYC, Intel Xeon).", "r²SCAN relaxation of the stack in our DFT code, 10 runs (367 atoms): 253 to 1,104 s each on 16 vCPUs (AMD EPYC, Intel Xeon).", "melt, quench and vibrations of the glass with PET-MAD, on its energy's gradient, 6 runs (104 atoms): 3,554 to 3,708 s each on 4 vCPUs (AMD EPYC).", "r²SCAN relaxation of the glass in our DFT code, 6 runs (104 atoms): 164 to 990 s each on 16 vCPUs (AMD EPYC, Intel Xeon).", "levels of the glass in our DFT code, once with HSE06 and twice with dielectric-dependent PBE0, 6 runs (104 atoms): 339 to 436 s each on 16 vCPUs (AMD EPYC)."]}